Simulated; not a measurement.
{"formula": "Mg7Cu2Ga2", "space_group": "C2/m", "property": "relaxed structure and formation energy", "method": {"name": "r²SCAN", "program": "dft", "known_error": "On alloys and other crystals with few anions or none in our tests, it missed measured formation enthalpies by 0.05 eV per atom and volumes by 1.5% on average. Its competing phases and elements may have used any of our builds. Put on one zero, their energies agreed within 0.13 meV per atom in nine of ten, but about one magnetic run in fifty ended in another state."}, "notes": ["A learned potential took the relaxation's first steps, and DFT finished it. No distortion of lower symmetry was looked for, except any that an order of spins or orbitals brings, so the crystal may be unstable against one.", "The hull is built from a list of measured and predicted phases of these elements, in the same method. Most of those were relaxed by a learned potential and then loosely by DFT, which in a few left the potential's cell as it was.", "In our tests the cohesive energies of 22 transition metals missed by 0.4 eV per atom on average, and a compound carries its elements' errors in proportion.", "The states at the Fermi level are averaged over about 0.1 eV.", "A label such as Mg1 counts that element's sites, in the structure's order.", "The formation energy is relative to hcp Mg, fcc Cu and α-Ga.", "Our list of phases has no other structure of this formula, so none was compared."], "values": {"formation_energy_eV_per_atom": -0.071, "energy_above_hull_meV_per_atom": 79, "cohesive_energy_eV_per_atom": 2.38, "band_gap_eV": 0.0, "states_at_fermi_level_per_eV_per_atom": 0.33, "unenhanced_sommerfeld_coefficient_mJ_per_K2_per_mol_of_atoms": 0.78, "density_g_per_cm3": 3.54, "volume_Å3_per_atom": 18.63, "magnetic_order": "none", "dimensions_of_bonding": 3, "is_polar": false, "nearest_neighbours_Å": {"Cu–Ga": 2.58, "Mg–Cu": 2.67, "Mg–Ga": 2.74}, "neighbours": {"Mg1": "2 Ga at 2.74 Å (180° apart) and 10 Mg (4 at 3.05, 2 at 3.10 and 4 at 3.20 Å) [icosahedron]", "Mg2": "4 Cu (2 at 2.75 and 2 at 2.86 Å), 2 Ga at 2.77 and 3.18 Å and 8 Mg at 2.85 to 3.42 Å", "Mg3": "2 Cu at 2.67 and 3.30 Å, 3 Ga (1 at 2.78, 1 at 2.86 and 1 at 3.24 Å) and 8 Mg at 3.05 to 3.42 Å", "Cu": "2 Ga at 2.58 Å, 8 Mg (6 at 2.67 to 2.86 and 2 at 3.30 Å) and 1 Cu at 3.27 Å", "Ga": "2 Cu at 2.58 Å and 9 Mg at 2.74 to 3.24 Å"}, "shortest_distances_of_other_pairs_Å": {"Ga–Ga": 3.98}, "lowest_mixture_of_other_formulas": [{"formula": "Mg3Cu2Ga", "space_group": "Fd-3m", "share_of_atoms": 0.545, "formation_energy_eV_per_atom": -0.192, "structure_is_by_analogy": true}, {"formula": "Mg5Ga2", "space_group": "Ibam", "share_of_atoms": 0.318, "formation_energy_eV_per_atom": -0.142, "structure_is_from": "the Materials Project"}, {"formula": "Mg", "share_of_atoms": 0.136}], "energy_above_that_mixture_meV_per_atom": 79}, "structure": {"cell": {"a": 7.041, "b": 8.228, "c": 7.598, "beta": 111.41}, "sites": [["Mg", "2a", 0, 0, 0], ["Mg", "4i", 0.1682, 0, 0.4378], ["Mg", "8j", 0.2188, 0.3119, 0.183], ["Cu", "4h", 0, 0.3015, 0.5], ["Ga", "4i", 0.407, 0, 0.2177]], "relaxed_in": "r²SCAN", "before_relaxation": {"source": "a calculated one from the Alexandria database", "space_group": "C2/m", "cell": {"a": 7.07, "b": 8.387, "c": 7.54, "beta": 110.39}, "sites": [["Mg", "2a", 0, 0, 0], ["Mg", "4i", 0.1691, 0, 0.4384], ["Mg", "8j", 0.2181, 0.3108, 0.1837], ["Cu", "4h", 0, 0.2972, 0.5], ["Ga", "4i", 0.4068, 0, 0.2123]]}}, "notes_on_the_results": {"notes": ["No moments survive from a start with parallel spins."]}, "run_times": {"relaxation_and_ground_state": ["The learned potential PET-MAD, first guess at the structure, which DFT may not use (11 atoms): 21 s on 4 vCPUs (AMD EPYC).", "r²SCAN single point, 2 runs (11 atoms): 17 s (192 k-points, light settings) and 18 s (45 k-points, spin-polarised) on 4 vCPUs (AMD EPYC).", "r²SCAN single point, 2 runs (11 atoms): 8 s (192 k-points, spin-polarised, light settings) and 12 s (432 k-points) on 16 vCPUs (AMD EPYC).", "r²SCAN relaxation, 2 runs (11 atoms, 4 steps): 10 s (180 k-points) and 19 s (432 k-points) on 16 vCPUs (AMD EPYC).", "r²SCAN single point with band energies (11 atoms, 240 k-points, bands at 294 k-points): 15 s on 16 vCPUs (AMD EPYC).", "Together these used 21 vCPU-minutes."]}}